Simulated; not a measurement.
{"formula": "Sr2MgIr3Ga4", "space_group": "P-4m2", "property": "relaxed structure and formation energy", "method": {"name": "r²SCAN", "program": "our DFT code", "known_error": "On alloys and other crystals with few anions or none in our tests, it missed measured formation enthalpies by 0.05 eV per atom and volumes by 1.5% on average. Its competing phases and elements may have used any of our builds. Put on one zero, their energies agreed within 0.13 meV per atom in nine of ten, but about one magnetic run in fifty ended in another state."}, "notes": ["A learned potential took the relaxation's first steps, and DFT finished it. No distortion of lower symmetry was looked for, except any that an order of spins or orbitals brings, so the crystal may be unstable against one.", "The values with spin–orbit coupling rest on a further run, with no atom moved. All the others leave it out. In our tests on six compounds, our DFT code and VASP differed by 0.01 eV per atom on average in the coupling's effect on the formation energy.", "The hull is built from a list of measured and predicted phases of these elements, in the same method. Most of those were relaxed by a learned potential and then loosely by DFT, which in a few left the potential's cell as it was.", "In our tests the cohesive energies of 22 transition metals missed by 0.4 eV per atom on average, and a compound carries its elements' errors in proportion.", "The states at the Fermi level are averaged over about 0.1 eV.", "A label such as Ir1 counts that element's sites, in the structure's order.", "The formation energy is relative to fcc Sr (ferromagnetic in r²SCAN, unlike the real metal; the moments lower that metal by about 8 meV per Sr atom), hcp Mg, fcc Ir and α-Ga.", "Our list of phases has no other structure of this formula, so none was compared."], "values": {"formation_energy_eV_per_atom": -0.539, "energy_above_hull_meV_per_atom": 82, "cohesive_energy_eV_per_atom": 4.34, "band_gap_eV": 0.0, "states_at_fermi_level_per_eV_per_atom": 0.52, "unenhanced_sommerfeld_coefficient_mJ_per_K2_per_mol_of_atoms": 1.22, "density_g_per_cm3": 8.86, "volume_Å3_per_atom": 19.78, "magnetic_order": "none", "formation_energy_with_spin_orbit_eV_per_atom": -0.525, "band_gap_with_spin_orbit_eV": 0.0, "states_at_fermi_level_with_spin_orbit_per_eV_per_atom": 0.52, "dimensions_of_bonding": 3, "is_polar": false, "nearest_neighbours_Å": {"Ir–Ga": 2.52, "Mg–Ga": 2.62, "Sr–Ir": 3.28}, "neighbours": {"Sr": "6 Ir (4 at 3.28 and 2 at 3.52 Å), 8 Ga (4 at 3.30 and 4 at 3.35 Å) and 2 Mg at 3.52 Å", "Mg": "4 Ga at 2.62 Å, 4 Ir at 3.04 Å and 4 Sr at 3.52 Å [distorted cuboctahedron]", "Ir1": "4 Ga at 2.62 Å, 4 Mg at 3.04 Å and 4 Sr at 3.52 Å [distorted cuboctahedron]", "Ir2": "5 Ga (1 at 2.52 and 4 at 2.53 Å) and 4 Sr at 3.28 Å", "Ga1 and Ga2": "4 Ir at 2.53 Å, 4 Ga at 3.04 Å and 4 Sr at 3.35 Å [distorted cuboctahedron]", "Ga3": "3 Ir (1 at 2.52 and 2 at 2.62 Å), 2 Mg at 2.62 Å and 4 Sr at 3.30 Å"}, "lowest_mixture_of_other_formulas": [{"formula": "SrIr2Ga2", "space_group": "Fddd", "share_of_atoms": 0.542, "formation_energy_eV_per_atom": -0.674, "structure_is_by_analogy": true}, {"formula": "Mg2IrGa", "space_group": "P6_3/mmc", "share_of_atoms": 0.2, "formation_energy_eV_per_atom": -0.508, "structure_is_from": "Alexandria"}, {"formula": "Sr3Ir2Ga3", "space_group": "Pnma", "share_of_atoms": 0.133, "formation_energy_eV_per_atom": -0.586, "structure_is_from": "Alexandria"}, {"formula": "SrGa2", "space_group": "P6/mmm", "share_of_atoms": 0.125, "formation_energy_eV_per_atom": -0.602, "structure_is_from": "the Materials Project"}], "energy_above_that_mixture_meV_per_atom": 82}, "structure": {"cell": {"a": 4.293, "c": 10.73}, "sites": [["Sr", "2g", 0, 0.5, 0.2602], ["Mg", "1a", 0, 0, 0], ["Ir", "1b", 0.5, 0.5, 0], ["Ir", "2g", 0, 0.5, 0.6252], ["Ga", "1c", 0.5, 0.5, 0.5], ["Ga", "1d", 0, 0, 0.5], ["Ga", "2g", 0, 0.5, 0.8603]], "relaxed_in": "r²SCAN", "before_relaxation": {"source": "a calculated one from the Alexandria database", "space_group": "P-4m2", "cell": {"a": 4.287, "c": 11.027}, "sites": [["Sr", "2g", 0, 0.5, 0.2614], ["Mg", "1a", 0, 0, 0], ["Ir", "1b", 0.5, 0.5, 0], ["Ir", "2g", 0, 0.5, 0.627], ["Ga", "1c", 0.5, 0.5, 0.5], ["Ga", "1d", 0, 0, 0.5], ["Ga", "2g", 0, 0.5, 0.8584]]}}, "notes_on_the_results": {"notes": ["No lower state came from starting with parallel or opposed spins."]}, "run_times": {"relaxation_and_ground_state": ["The learned potential PET-MAD, first guess at the structure, which DFT may not use (10 atoms): 14 s on 4 vCPUs (AMD EPYC).", "Our DFT code, r²SCAN single point, 9 runs (10 atoms): from 16 s to 54 s (both of those: 192 k-points, spin-polarised, light settings) on 4 vCPUs, summing to 4.4 min.", "Our DFT code, r²SCAN single point, 3 runs (20 atoms, spin-polarised, light settings): from 9 s (98 k-points) to 18 s (96 k-points) on 16 vCPUs (AMD EPYC), summing to 44 s.", "Our DFT code, r²SCAN relaxation (10 atoms, 196 k-points, 5 steps): 35 s on 4 vCPUs (Intel Xeon).", "Our DFT code, r²SCAN single point with band energies (10 atoms, 256 k-points, bands at 130 k-points): 13 s on 16 vCPUs (AMD EPYC).", "Our DFT code, r²SCAN single point with density of states (10 atoms, 147 k-points, 1,176-point k-mesh for the density of states): 12 s on 16 vCPUs (AMD EPYC).", "Our DFT code, r²SCAN+SOC single point with density of states (10 atoms, 147 k-points, 1,176-point k-mesh for the density of states): 70 s on 16 vCPUs (Intel Xeon).", "Together these used 58 vCPU-minutes."]}}